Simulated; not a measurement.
{"formula": "UCu2Ge2", "space_group": "I4/mmm", "property": "surface energy and work function", "of": {"face": "(1 0 1)", "termination": "half a plane of U, with Cu at 0.94 Å beneath it as cut"}, "method": {"name": "r²SCAN on a slab", "program": "dft", "known_error": "In our r²SCAN tests on four faces of Fe and Ni, work functions were 0.25 to 1.0 eV too low, and Fe's mean surface energy matched measurement; other magnets' are untested."}, "notes": ["The slab was started in the crystal's magnetic order, and no other was tried at the face.", "Its f electrons can settle in other orbitals than the crystal's, which isn't checked directly. In our tests that moved a metal's surface energy by about 0.1 J/m², and made an oxide's far too high.", "The surface stress is rough: in our test on one face of a metal, it went from 0.8 to 1.9 N/m with the mesh and the thickness.", "The moments are sizes, for each element's outermost atoms, however deep those lie. Each is within a sphere whose radius is about 0.4 of its atom's shortest bond, so a change in that bond at the face changes the value by that alone.", "The cut leaves half of one plane on each side, and a face that ends in a whole plane can have very different values.", "The cut breaks 17.7 U–Cu (3.27 to 3.28 Å), 17.7 U–Ge (3.12 to 3.18 Å), 8.9 Cu–Cu (2.85 to 2.92 Å) and 8.9 Cu–Ge (2.43 Å) bonds per nm², for the two new faces together.", "The slab is bare and stoichiometric. A learned potential (PET-OMat) chose its cut and starting positions, from which r²SCAN relaxed it. A reconstruction may have been missed, and no other thickness was tried.", "The values leave out spin–orbit coupling.", "The remaining notes are on the crystal's structure and ground state.", "A partly filled 5f shell has several states in r²SCAN, and a calculation can end in one that is up to 0.1 eV per atom above the lowest, with another gap and another ranking of the magnetic orders. In our tests, r²SCAN's volumes for metals with moments on uranium ran from 4% too small to 7% too large.", "DFT can miss strong correlation in the 5f bands of uranium, so the real states at the Fermi level may be quite different.", "r²SCAN can give a metal moments that are too large, or that the real one lacks, and can choose the wrong order."], "caution": "The crystal's structure or ground state is in some doubt; see the notes after the results.", "values": {"surface_energy_J_per_m2": 1.49, "work_function_eV": 2.9, "tensile_surface_stress_averaged_over_directions_N_per_m": 0.9, "outer_atoms_move_out_from_slab_middle_A": {"U": -0.32}, "moment_within_spheres_of_topmost_atoms_μB": {"U": 2.65}, "their_moment_within_spheres_in_the_crystal_μB": {"U": 2.51}}, "structure": {"cell": {"a": 4.085, "c": 10.253}, "sites": [["U", "2a", 0, 0, 0], ["Cu", "4d", 0, 0.5, 0.25], ["Ge", "4e", 0, 0, 0.3785]], "relaxed_in": "r²SCAN", "starting_structure": "a calculated one from the Materials Project", "slab": {"atoms": 60, "thickness_A": 11.4, "surface_cell": {"a": 5.9, "b": 15.28, "gamma": 90.4}}}, "ground_state": {"method": "r²SCAN", "program": "dft", "energy_above_hull_meV_per_atom": 0, "magnetic_order": "antiferromagnetic"}, "notes_on_the_results": {"notes": ["Another cut of this face gives 1.55 J/m², as the mean of its two sides.", "The remaining notes are on the crystal's structure and ground state.", "The ground state's moments on uranium are the spins alone, without the orbital moments that spin–orbit coupling brings. The real moments on uranium, and their order, may be quite different, and in many such metals they vanish.", "In its magnetic order, a distortion strains the crystal by up to 1.2% and shifts atoms by up to 0.01 Å, which is averaged out in the structure that is given."]}, "run_times": {"this_property": ["The learned potential PET-OMat, first guess at the structure, which DFT may not use (20 atoms): 9 s on 4 vCPUs (Intel Xeon).", "The learned potential PET-OMat, screening and relaxations of candidate slabs, 3 runs (at most 96 atoms): from 42 s (1 face) to 3.6 min (7 faces) on 16 vCPUs, summing to 6.0 min.", "r²SCAN relaxation in a fixed cell, 3 runs (spin-polarised, cell with vacuum): from 15 min (60 atoms, 21 k-points, 5 steps) to 42 min (60 atoms, 21 k-points, 6 steps) on 16 vCPUs (Intel Xeon), summing to 75 min.", "r²SCAN relaxation in a fixed cell (80 atoms, 16 k-points, spin-polarised, cell with vacuum, 5 steps): 16 min on 32 vCPUs (Intel Xeon).", "r²SCAN single point (80 atoms, 30 k-points, spin-polarised, cell with vacuum): 15 min on 32 vCPUs (Intel Xeon).", "r²SCAN single point, 4 runs (spin-polarised): from 8.3 min to 28 min (both of those: 60 atoms, 40 k-points, cell with vacuum) on 16 vCPUs (Intel Xeon), summing to 57 min.", "r²SCAN single point, with its SCF unconverged, 2 runs (80 atoms, 25 k-points, spin-polarised, cell with vacuum): 2.9 to 5.4 h each on 32 vCPUs (Intel Xeon).", "r²SCAN single point, out of memory (80 atoms, 25 k-points, spin-polarised, cell with vacuum): 3 s on 32 vCPUs (Intel Xeon).", "Together these used 318 vCPU-hours.", "These runs were for 4 cuts of its faces together."]}}